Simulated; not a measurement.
{"formula": "SmPtGe", "space_group": "Pmmn", "property": "Bader charges", "method": {"name": "r²SCAN, with Bader's analysis of the density", "program": "our DFT code", "known_error": "In our tests on ten compounds of lanthanides with 4f in the core, our DFT code's charge on the lanthanide was 0.03 to 0.08 e higher than VASP's, and no other element's differed by more."}, "notes": ["Sites are numbered by element in the order of the structure's list, and are given only where an element's atoms differ by 0.05 e or more.", "A Bader charge is not an oxidation state: in a salt it's usually smaller, and in an alloy it also counts how the atoms share the space.", "Our own script averages the atoms' charges, and gives any maximum of the density on a bond between two like atoms of a non-metal or metalloid to those atoms.", "Electrons between the atoms, as in an electride, count as an atom's unless the density has a maximum there.", "The values leave out spin–orbit coupling.", "The remaining notes are on the crystal's structure and ground state.", "Sm is calculated as trivalent, with its 4f electrons held in the core, so their moment and levels are left out. Its PAW file is pslibrary's, regenerated with an added f projector that was set by agreement with VASP.", "The ground state's values with spin–orbit coupling are our DFT code's without it, plus the changes that VASP finds in r²SCAN, since our DFT code can't add it with our PAW files that hold 4f electrons in the core."], "values": {"mean_charges_e": {"Sm": 1.63, "Pt": -1.35, "Ge": -0.28}, "charges_of_unlike_sites_e": {"Sm1": 1.59, "Sm2": 1.65, "Sm3": 1.64, "Ge1": -0.31, "Ge2": -0.25}, "mean_basin_volumes_Å3": {"Sm": 17.6, "Pt": 24.5, "Ge": 18.4}}, "structure": {"origin_choice": 2, "cell": {"a": 4.422, "b": 14.402, "c": 7.59}, "sites": [["Sm", "2a", 0.25, 0.25, 0.2032], ["Sm", "2b", 0.25, 0.75, 0.208], ["Sm", "4e", 0.25, 0.0026, 0.29], ["Pt", "4e", 0.25, 0.1411, 0.5783], ["Pt", "4e", 0.25, 0.5988, 0.9173], ["Ge", "4e", 0.25, 0.1005, 0.9094], ["Ge", "4e", 0.25, 0.6552, 0.5888]], "relaxed_in": "r²SCAN", "starting_structure": "a calculated one from the Materials Project"}, "ground_state": {"method": "r²SCAN", "program": "our DFT code", "energy_above_hull_meV_per_atom": 0, "magnetic_order_without_4f_moments": "none"}, "run_times": {"this_property": ["Our DFT code, r²SCAN single point with Bader charges (24 atoms, 210 k-points): 41 s on 16 vCPUs (Intel Xeon)."]}}